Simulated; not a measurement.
{"step": "the N vacancy + H₂ → 2 H on its cations, in a cell of charge +1", "site": "a vacancy of N", "place": "4.1 Å into the GaN from interface 1, the Ga face, (0001), of GaN under Al₂SiO₅", "stack": "Al₂SiO₅ on GaN(0001)", "series": ["the reactions of one N vacancy (at N98, a vacancy of N) in a stack of Al₂SiO₅ on GaN(0001), by the reagent", "the step the N vacancy + H₂ → 2 H on its cations, in a cell of charge +1, at the N vacancy of GaN in a stack of Al₂SiO₅ on GaN(0001), by its depth at interface 1, the Ga face, (0001), of GaN under Al₂SiO₅"], "model": "The clean cell has 275 atoms and is 11.5 × 11.5 Å in the plane. It repeats 13 Å of GaN and 11 Å of amorphous Al₂SiO₅, with no vacuum. The cell is a periodic stack of 13 Å of GaN(0001), at its own r²SCAN lattice in the plane, and 11 Å of amorphous Al₂SiO₅, of about 2.8 g/cm³. The channel's two faces have 14 Ga–O, 7 N–Al, 5 N–Si, 3 N–H and 1 Ga–H bonds. The film has just enough oxygen to close every shell. The learned potentials NEP89 and PET-MAD melted the film and cooled it over about 110 ps, with restraints that kept the faces' chosen bonds, the layers and a small dipole, and kept it from crystallising. It was chosen from several such quenches for a clean gap and a weak field in the channel, in r²SCAN. r²SCAN made and undid 12 defects in it, to let it settle, and relaxed its atoms and its period. A real interface has many local structures, and this is only one model.", "method": "Plane-wave PAW DFT in our DFT code, with waves that fade out about a cutoff of 510 eV and end at 561, the one k-point (¼, ¼, ¼) and 0.01 eV of Gaussian smearing. A model of springs sketched routes for this step, with its possible partners and the sides from which they meet. A learned potential followed those, and proposed 3 routes. The meta-GGA r²SCAN took a single point at each one's top, and relaxed the ends of each, with all atoms free in a fixed lattice. It ran a climbing-image nudged elastic band of five inner images on 3 of them, and the one with about the lowest top is given, with a preference for the named bonds and for low ends. The screened hybrid HSE06 then relaxed that route's ends and band again. The values in the double range-separated hybrid HISS are single points on HSE06's structures. A charge's periodic images are removed by this study's own solution of Komsa and Pasquarello's model for layered dielectrics. A band edge is the bulk's in the same functional, lined up by the potential in its layer. Every functional's start, top and end were solved with a search for lower electronic states. This is one step at one site of one model, and another mechanism can be lower. The energies have no vibrations, tunnelling or temperature.", "known_errors": "Against 10 measured activation energies of H₂'s reaction with dangling bonds and of the H's loss, with zero-point terms, HSE06 was 0.35 eV off on average (16% of their size). That missed our marks, but beat predicting no change between like cases. The others' mean misses were: HISS 0.36 eV (17%), r²SCAN 0.39 eV (18%). At the Si and Ge of a channel, its barriers counted from H₂ in the gas were on average 0.33 eV too low (21%), and its energies to free an H atom 0.48 eV too high (18%). Some of the measured barriers count from H₂ dissolved in the oxide, which could move that first error by 0.1 eV (6%) either way. Those are all in Si, SiGe, SiC or SiO₂, and no other material's, passivant's or step's energy was checked. In 162 cases drawn at random, a wider search from another seed found a top over 0.1 eV lower in r²SCAN for 11, by up to 1.05 eV (65% of its barrier). In 124 cases, VASP's r²SCAN barrier on the same structures differed by 0.01 eV on average (0.9%).", "notes": ["In HSE06 and r²SCAN the start's H₂ is stretched, so it is bound to the site and not free.", "In HSE06 the path from the start has to climb at least 0.37 eV out of a well past the top, which is more than its barrier. So no rate is given that way.", "In HSE06 the path passes a well of at least 0.37 eV, so it is more than one step, and only one of its tops was climbed.", "In r²SCAN the start lies under 0.03 eV below the top, and so is hardly a minimum.", "In r²SCAN the path from the start has to climb at least 0.26 eV out of a well past the top, which is more than its barrier. So no rate is given that way.", "In r²SCAN the path passes a well of at least 0.26 eV, so it is more than one step, and only one of its tops was climbed."], "conventions": "The reaction energy is the end's less the start's. Each is this route's own local minimum, with the reactants or the products side by side, and their lowest form can lie well under it. Atoms keep their numbers in the clean stack, but for added ones and the site's own H, which follow those, and z runs across the layers. Each near atom is given in one periodic image, so a bond may cross the cell's edge. An IAO charge is an atom's charge in our DFT code's intrinsic atomic orbitals. This thin cell's gap is wider than the bulk's, so it can hold a carrier on atoms that it would leave in a thick layer.", "bonds_in_HSE06": {"broken": ["H276–H277"], "formed": ["Ga107–H277", "Ga110–H276", "Ga114–H276"]}, "barrier_eV": {"HSE06": 0.06, "HISS": 0.04, "r²SCAN": 0.03}, "reverse_barrier_eV": {"HSE06": 1.81, "HISS": 2.04, "r²SCAN": 1.81}, "reaction_energy_eV": {"HSE06": -1.75, "HISS": -2.0, "r²SCAN": -1.78}, "agreement_of_the_functionals": {"spread_of_the_barrier": "0.03 eV, or 50% of HSE06's barrier", "all_give_the_reaction_energy_one_sign": true}, "paths": {"HSE06": {"distance_along_it_angstrom": [0.0, 1.15, 2.14, 3.05, 4.44, 5.57, 6.93], "uncorrected_energy_eV": [0.0, 0.06, -0.73, -1.66, -1.4, -1.28, -1.76], "lengths_angstrom": {"Ga83–H276": [2.01, 2.11, 2.48, 2.99, 2.99, 3.0, 3.01], "Ga107–H277": [2.52, 2.83, 2.98, 2.93, 2.94, 2.24, 1.73], "Ga110–H276": [2.75, 2.32, 1.85, 1.75, 2.57, 2.38, 1.68], "Ga114–H276": [2.23, 2.23, 2.37, 2.61, 1.83, 1.64, 1.75], "H276–H277": [0.78, 0.81, 1.41, 1.85, 1.84, 1.83, 1.87]}}, "r²SCAN": {"distance_along_it_angstrom": [0.0, 0.67, 1.93, 2.95, 4.37, 5.51, 6.75], "uncorrected_energy_eV": [0.0, 0.03, -1.5, -1.52, -1.53, -1.26, -1.79], "lengths_angstrom": {"Ga83–H276": [2.02, 2.12, 2.81, 2.99, 2.94, 3.01, 3.0], "Ga107–H277": [2.51, 2.57, 2.55, 3.0, 2.8, 2.13, 1.72], "Ga110–H276": [2.68, 2.32, 1.66, 1.85, 2.73, 2.28, 1.68], "Ga114–H276": [2.22, 2.25, 2.52, 2.45, 1.74, 1.63, 1.74], "H276–H277": [0.79, 0.85, 1.78, 1.83, 1.87, 1.83, 1.88]}}}, "hydrogen's_vibrations_in_r²SCAN": {"moving_atoms_with_all_others_held": ["H276", "H277"], "harmonic_modes_per_cm": {"start": [398, 636, 887, 1005, 1023, 3462], "top": ["96i", 516, 906, 993, 1343, 2635], "end": [603, 756, 813, 1254, 1535, 1608]}, "zero_point_energy_to_add_eV": {"barrier": {"H": -0.063, "D": -0.045}, "reverse_barrier": {"H": -0.011, "D": -0.008}, "reaction_energy": {"H": -0.052, "D": -0.037}}}, "rates": {"about": "Estimates as (kT/h) exp(−barrier/kT), with any zero-point term above, and with no entropy or tunnelling. They are for atoms that already lie as at that end, so the supply of a reactant isn't in them. A barrier under 0.15 eV has none, nor has a path with no top between its ends, or an end that is held or that lies over a dip. The isotope ratio is from the harmonic partition functions of the modes above. An error of 0.1 eV is a factor of 18 at 125 °C, and of 6 at 400 °C.", "reverse at 125 °C": {"log10_per_second": {"HSE06": -9.9, "HISS": -12.8, "r²SCAN": -9.9}, "spread_in_decades": 2.9, "rate_over_that_with_D_for_every_moving_H": 1.2}, "reverse at 400 °C": {"log10_per_second": {"HSE06": -0.3, "HISS": -2.0, "r²SCAN": -0.3}, "spread_in_decades": 1.7, "rate_over_that_with_D_for_every_moving_H": 1.2}}, "electrons_in_HSE06": {"gap of GaN, eV": 3.21, "start": {"iao_charges": {"H276": 0.05, "H277": 0.02, "Ga107": 0.65, "Ga110": 0.54, "Ga114": 0.76, "Ga83": 0.87}, "localised orbitals over the valence edge of GaN": [{"eV": 0.33, "spin": "both", "filling": 1.0, "largest_shares": {"Ga110": 0.18, "H276": 0.11, "Ga107": 0.1, "H277": 0.07}}, {"eV": 3.53, "spin": "both", "filling": 0.0, "largest_shares": {"Ga114": 0.13, "Ga107": 0.13, "H276": 0.09, "Ga110": 0.06}}]}, "top": {"iao_charges": {"H276": 0.07, "H277": -0.03, "Ga107": 0.57, "Ga110": 0.54, "Ga114": 0.85, "Ga83": 0.86}, "localised orbitals over the valence edge of GaN": [{"eV": 0.55, "spin": "both", "filling": 1.0, "largest_shares": {"Ga110": 0.16, "Ga107": 0.14, "H276": 0.12, "H277": 0.07}}, {"eV": 3.61, "spin": "both", "filling": 0.0, "largest_shares": {"Ga114": 0.14, "H276": 0.12, "Ga107": 0.05, "N129": 0.05}}]}, "end": {"iao_charges": {"H276": -0.18, "H277": -0.18, "Ga107": 0.8, "Ga110": 0.79, "Ga114": 0.81, "Ga83": 0.8}, "localised orbitals over the valence edge of GaN": [{"eV": 3.66, "spin": "both", "filling": 0.0, "largest_shares": {"H277": 0.06, "Ga107": 0.05, "Ga83": 0.04, "H276": 0.04}}]}}, "ends_in_HSE06": {"start": [{"atom": "H276", "bonds_angstrom": {"H277": 0.78}}, {"atom": "H277", "bonds_angstrom": {"H276": 0.78, "Ga83": 1.939}, "bond_angles_degrees": [83.6]}, {"atom": "Ga107", "bonds_angstrom": {"N122": 1.936, "N92": 1.944, "N95": 1.98}, "bond_angles_degrees": [105.0, 111.4, 114.3]}, {"atom": "Ga110", "bonds_angstrom": {"N91": 1.985, "N94": 2.008, "N125": 2.028}, "bond_angles_degrees": [101.9, 108.8, 109.4]}, {"atom": "Ga114", "bonds_angstrom": {"N129": 1.895, "N97": 1.903, "N102": 1.945}, "bond_angles_degrees": [109.0, 115.6, 117.5]}, {"atom": "Ga83", "bonds_angstrom": {"N65": 1.877, "N62": 1.89, "N69": 1.891, "H277": 1.939}, "bond_angles_degrees": [75.2, 78.0, 117.1, 118.6, 121.7, 134.6]}], "end": [{"atom": "H276", "bonds_angstrom": {"Ga110": 1.685, "Ga114": 1.753}, "bond_angles_degrees": [156.9]}, {"atom": "H277", "bonds_angstrom": {"Ga83": 1.717, "Ga107": 1.73}, "bond_angles_degrees": [147.9]}, {"atom": "Ga107", "bonds_angstrom": {"H277": 1.73, "N95": 1.907, "N92": 1.911, "N122": 1.956}, "bond_angles_degrees": [95.2, 98.2, 110.6, 113.0, 115.0, 123.7]}, {"atom": "Ga110", "bonds_angstrom": {"H276": 1.685, "N94": 1.921, "N91": 1.935, "N125": 1.968}, "bond_angles_degrees": [93.0, 95.0, 108.7, 113.1, 119.5, 127.1]}, {"atom": "Ga114", "bonds_angstrom": {"H276": 1.753, "N97": 1.897, "N129": 1.909, "N102": 1.945}, "bond_angles_degrees": [90.7, 96.8, 110.7, 113.8, 117.7, 125.6]}, {"atom": "Ga83", "bonds_angstrom": {"H277": 1.717, "N62": 1.906, "N69": 1.914, "N65": 1.915}, "bond_angles_degrees": [88.7, 110.4, 111.6, 112.5, 115.6, 116.3]}]}, "near_atoms_in_HSE06_angstrom": {"start": {"H277": [0.49, 0.81, -0.12], "H276": [-0.14, 0.67, 0.32], "Ga83": [-0.77, 0.51, -1.57], "N69": [0.56, -0.82, -1.8], "Ga114": [0.58, -0.91, 1.73], "N102": [2.23, -0.27, 0.92], "Ga87": [2.28, -0.27, -1.06], "N97": [0.08, -2.54, 0.91], "Ga107": [-0.44, 2.28, 1.7], "N62": [-0.37, 2.35, -1.77], "Ga110": [-2.45, 0.1, 1.69], "N65": [-2.57, 0.01, -1.67], "N95": [1.31, 2.78, 0.91], "Ga80": [1.38, 2.81, -1.05], "Ga111": [2.69, 1.54, 1.53], "N94": [-2.95, -1.7, 0.96], "N66": [2.71, 1.53, -1.69], "N129": [0.52, -0.83, 3.63], "Ga109": [-1.68, -3.05, 1.57], "Ga54": [0.57, -0.83, -3.77], "N92": [-1.71, 3.55, 0.95], "Ga117": [3.61, -1.55, 1.54], "N91": [-3.89, 1.25, 0.97], "N122": [-0.37, 2.28, 3.63], "N38": [-0.8, 0.5, -4.25], "Ga47": [-0.34, 2.34, -3.74], "Ga113": [1.39, -3.86, 1.57], "Ga143": [-0.76, 0.47, 4.35], "Ga50": [-2.6, -0.01, -3.67], "N125": [-2.58, 0.06, 3.72], "Ga147": [2.31, -0.22, 4.11], "Ga139": [-2.98, -1.79, 4.14], "Ga119": [-4.74, -2.27, 1.54], "Ga137": [-1.74, 3.58, 4.1]}, "top, those over 0.1 Å from the start": {"H277": [0.0, 0.0, 0.0], "H276": [-0.53, 0.34, 0.51], "Ga114": [0.74, -1.01, 1.75], "Ga107": [-0.53, 2.22, 1.68], "Ga110": [-2.49, 0.19, 1.74]}, "end, those over 0.1 Å from the start": {"H277": [-0.59, 1.12, 0.4], "H276": [-1.02, -0.21, 1.65], "Ga83": [-0.76, 0.61, -1.23], "N69": [0.51, -0.74, -1.69], "Ga107": [-0.32, 2.41, 1.51], "Ga110": [-2.7, -0.11, 1.79], "N95": [1.42, 2.84, 0.86], "N94": [-3.03, -1.81, 0.96], "Ga54": [0.53, -0.77, -3.68], "N122": [-0.38, 2.21, 3.46]}}, "other_routes_in_r²SCAN": ["Its top lies 0.20 eV over the given one's.", "Its top lies 0.14 eV over the given one's."], "run_times": ["r²SCAN relaxation in our DFT code (275 atoms): 123 s on 16 vCPUs (AMD EPYC).", "r²SCAN single point with a search for lower states in our DFT code, 4 runs (275 to 276 atoms): 134 to 349 s each on 16 vCPUs (AMD EPYC, Intel Xeon).", "sketches of the reaction's routes from a model of springs: 5 s on 2 vCPUs (AMD EPYC).", "searches for saddles and their ends with a learned potential, and not DFT (276 atoms): 40 s on one shared H100.", "r²SCAN single point in our DFT code, 3 runs (276 atoms): 61 to 92 s each on 16 vCPUs (AMD EPYC, Intel Xeon).", "r²SCAN relaxation of a reaction's end in our DFT code, 7 runs (276 atoms): 106 to 348 s each on 16 vCPUs (AMD EPYC, Intel Xeon, Intel Xeon 6975P-C, Intel Xeon Platinum 8488C).", "r²SCAN elastic band in our DFT code, 3 runs (276 atoms): 779 to 922 s each on 16 vCPUs (AMD EPYC, Intel Xeon).", "HSE06 relaxation in our DFT code (275 atoms): 426 s on 16 vCPUs (AMD EPYC).", "HSE06 single point with a search for lower states in our DFT code (275 atoms): 43 s on one H200.", "HSE06 relaxation of a reaction's end in our DFT code, 2 runs (276 atoms): 470 to 673 s each on 16 vCPUs (Intel Xeon).", "HSE06 elastic band in our DFT code (276 atoms): 168 s on one H100.", "HSE06 single point with a search for lower states in our DFT code, 3 runs (276 atoms): 39 s each on one H100.", "HISS single point with a search for lower states in our DFT code, 4 runs (275 to 276 atoms): 54 to 75 s each on one H100.", "r²SCAN displacements of hydrogen in our DFT code, 3 runs (276 atoms): 297 to 398 s each on 16 vCPUs (AMD EPYC)."]}